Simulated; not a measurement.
{"formula": "YIrSi2", "space_group": "Immm", "property": "Bader charges", "method": {"name": "r²SCAN, with Bader's analysis of the density", "program": "our DFT code", "known_error": "In our tests on over 100 crystals, our DFT code's and VASP's mean charges of an element differed by 0.01 e in the median, and by about 0.3 e at most, in perchlorates, where our DFT code's match a calculation with all the electrons."}, "notes": ["Sites are numbered by element in the order of the structure's list, and are given only where an element's atoms differ by 0.05 e or more.", "A Bader charge is not an oxidation state: in a salt it's usually smaller, and in an alloy it also counts how the atoms share the space.", "Our own script averages the atoms' charges, and gives any maximum of the density on a bond between two like atoms of a non-metal or metalloid to those atoms.", "Electrons between the atoms, as in an electride, count as an atom's unless the density has a maximum there.", "The values leave out spin–orbit coupling."], "values": {"mean_charges_e": {"Y": 1.74, "Ir": -2.18, "Si": 0.22}, "charges_of_unlike_sites_e": {"Y1": 1.8, "Y2": 1.68, "Si1": 0.25, "Si2": -0.36, "Si3": 0.49}, "mean_basin_volumes_Å3": {"Y": 14.4, "Ir": 24.6, "Si": 15.9}}, "structure": {"cell": {"a": 4.182, "b": 8.602, "c": 15.744}, "sites": [["Y", "4g", 0, 0.2431, 0], ["Y", "4i", 0, 0, 0.2058], ["Ir", "8l", 0, 0.2474, 0.3545], ["Si", "4i", 0, 0, 0.4226], ["Si", "4j", 0.5, 0, 0.0752], ["Si", "8l", 0, 0.3452, 0.201]], "relaxed_in": "r²SCAN", "starting_structure": "a calculated one, made by putting other elements into a structure from the Materials Project or the Crystallography Open Database and relaxing it with the learned potential PET-OMat"}, "ground_state": {"method": "r²SCAN", "program": "our DFT code", "energy_above_hull_meV_per_atom": 18, "magnetic_order": "none"}, "notes_on_the_results": {"notes": ["The remaining notes are on the crystal's structure and ground state.", "An estimate puts this formula's other structure higher. It rests on a stored DFT result in ABINIT's r²SCAN, shifted by a fit to the scale of our DFT code's r²SCAN. Only the shift depends on a structure that a learned potential relaxed."]}, "run_times": {"this_property": ["Our DFT code, r²SCAN single point with Bader charges (16 atoms, 384 k-points): 18 s on 16 vCPUs (AMD EPYC)."]}}